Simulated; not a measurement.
{"formula": "C15H15F2NO3", "space_group": "P-1", "property": "effective masses", "method": {"name": "r²SCAN+rVV10 without spin–orbit coupling or phonons, as the bare bands' conductivity masses, averaged over each edge's carriers at 300 K", "program": "The DFT code and BoltzTraP2 26.3.1"}, "notes": ["A carrier's mass is the harmonic mean over directions.", "The distance to the next band is the least at one k-point, among the states within 0.1 eV of the edge.", "A density-of-states mass gives the effective density of states at 300 K, and can lie under the conductivity mass where a band isn't parabolic.", "Values are capped at 50 mₑ. A heavier mass is only rough, and the interpolation's noise can make it far too light.", "Coordinates of k are in the reciprocal axes of the conventional cell.", "The remaining notes are on the crystal's structure and ground state.", "In a crystal of molecules, the gap in r²SCAN+rVV10 was typically 35 to 45% narrower than by G₀W₀ in our tests."], "values": {"electron_mass_mₑ": 8.2, "electron_masses_by_direction_mₑ": {"at 9° from [1−10]": 3.1, "at 14° from [110]": 30, "at 3° from the normal to the ab plane": "over 50"}, "electron_density_of_states_mass_mₑ": 9.6, "effective_density_of_conduction_states_at_300_K_per_cm3": 7.5e+20, "conduction_bottom_at": "zone-boundary point k = (0.5, −0.5, 0)", "distance_to_the_next_conduction_band_eV": 0.08, "hole_mass_mₑ": "over 50", "hole_masses_by_direction_mₑ": {"at 5° from [101]": "over 50", "at 20° from [10−1]": "over 50", "at 18° from the normal to the ac plane": "over 50"}, "hole_density_of_states_mass_mₑ": 14, "effective_density_of_valence_states_at_300_K_per_cm3": 1.3e+21, "valence_top_at": "zone-boundary point k = (0.5, 0, 0.5)", "distance_to_the_next_valence_band_eV": 0.09}, "structure": {"cell": {"a": 8.218, "b": 8.925, "c": 9.886, "alpha": 69.04, "beta": 73.43, "gamma": 84.43}, "sites": [["C", "2i", 0.027, 0.1448, 0.2984], ["C", "2i", 0.031, 0.4111, 0.2676], ["C", "2i", 0.0489, 0.1248, 0.6493], ["C", "2i", 0.0779, -0.0099, 0.3064], ["C", "2i", 0.1438, 0.8122, 0.6679], ["C", "2i", 0.1563, 0.6361, 0.6918], ["C", "2i", 0.2172, 0.0805, 0.614], ["C", "2i", 0.2202, 0.8671, 1.0091], ["C", "2i", 0.2274, 0.5473, 0.8305], ["C", "2i", 0.2289, 0.3697, 0.8734], ["C", "2i", 0.2607, 0.5975, 0.5539], ["C", "2i", 0.2698, 0.9256, 0.6221], ["C", "2i", 0.3111, 0.2778, 0.2294], ["C", "2i", 0.3662, 0.2842, 0.8388], ["C", "2i", 0.3747, 0.1081, 0.8767], ["H", "2i", 0.0175, 0.2472, 0.6446], ["H", "2i", 0.0876, 0.8351, 0.0629], ["H", "2i", 0.112, 0.303, 0.9357], ["H", "2i", 0.1512, 0.5806, 0.9261], ["H", "2i", 0.2109, 0.9585, 0.2783], ["H", "2i", 0.2149, 0.6636, 0.4557], ["H", "2i", 0.2537, 0.4696, 0.574], ["H", "2i", 0.2945, 0.8165, 0.0901], ["H", "2i", 0.2694, 0.8273, 0.9131], ["H", "2i", 0.3502, 0.1726, 0.3113], ["H", "2i", 0.3485, 0.3873, 0.2379], ["H", "2i", 0.3718, 0.2726, 0.1175], ["H", "2i", 0.356, 0.593, 0.8019], ["H", "2i", 0.3934, 0.6306, 0.5281], ["H", "2i", 0.4035, 0.8967, 0.5933], ["O", "2i", 0.0857, 0.5433, 0.2436], ["O", "2i", 0.225, 0.0397, 0.9592], ["O", "2i", 0.4978, 0.9627, 0.1638], ["N", "2i", 0.1285, 0.2792, 0.26], ["F", "2i", 0.3388, 0.1946, 0.569], ["F", "2i", 0.4823, 0.6438, 0.239]], "relaxed_in": "r²SCAN+rVV10", "starting_structure": "a measured one from the Crystallography Open Database"}, "ground_state": {"method": "r²SCAN+rVV10", "program": "dft", "energy_above_hull_meV_per_atom": 243, "magnetic_order": "none"}, "notes_on_the_results": {"notes": ["Electrons, whose edge lies at the zone-boundary point k = (0.5, −0.5, 0): 3.09 mₑ at 9° from [1−10], 30.5 at 14° from [110] and 120 at 3° from the normal to the ab plane, with a harmonic mean of 8.22. Their density-of-states mass, with all bands and valleys, is 9.59 mₑ. At the edge's own wavevector, the next band lies 0.26 eV higher. Among the states within 0.1 eV of the edge, that vertical distance falls to about 0.08 eV.", "Holes, whose edge lies at the zone-boundary point k = (0.5, 0, 0.5): 66 mₑ at 5° from [101], 96 at 20° from [10−1] and 200 at 18° from the normal to the ac plane, with a harmonic mean of 98. Their density-of-states mass, with all bands and valleys, is 14.2 mₑ. At the edge's own wavevector, the next band lies 0.14 eV lower. Among the states within 0.1 eV of the edge, that vertical distance falls to about 0.09 eV.", "The remaining notes are on the crystal's structure and ground state.", "Its volume ends 9% smaller than in the measured structure from which it began. The calculation leaves out thermal and zero-point expansion."], "on_the_method": {"known_error": "We have no test on crystals of molecules or on bands as narrow as its electrons' and holes', whose masses depend strongly on the functional, and whose real carriers often hop as small polarons."}}, "run_times": {"this_property": ["r²SCAN+rVV10 single point with band energies, 4 runs (72 atoms, 18 k-points): from 55 s (bands at 50 k-points) to 3.6 min (bands at 320 k-points) on 16 vCPUs (Intel Xeon), summing to 7.2 min.", "BoltzTraP2, band interpolation and Boltzmann transport (72 atoms, 4 bands, 309 irreducible k-points): 3 s on 4 vCPUs (AMD EPYC).", "Together these used 1.9 vCPU-hours."]}}